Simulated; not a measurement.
{"formula": "PtAl3", "space_group": "Cmcm", "property": "orbital make-up of the electronic states", "method": {"name": "r²SCAN, with Löwdin's projections of the states", "program": "our DFT code", "known_error": "In our tests on 61 crystals, our DFT code and VASP agreed within 0.05 eV on a centre and 1 point on a share nine times in ten, but another choice of orbitals often changes a share by 10 to 60% of itself, and typically moves a centre by 0.1 eV, or by 0.3 for an early metal's d and 0.7 for a metal's p."}, "notes": ["Our DFT code projects the states on free atoms' orbitals, made orthogonal by Löwdin's method, and our own script averages over energy, so counts and shares are approximate.", "A shell's centre is the mean energy of the middle 80% of its filled states, over all its element's atoms, and its marks are the means around their 10% and 90% points. Its count includes its share of the bonds, so a formally empty shell has one too.", "Energies are from the Fermi level, and states are counted down to −12 eV, or −17 for Al 3p. A shell may have gaps between its marks, so its centre is a mean and needn't be a level. Weight in a distant band can pull a mark far out, and the centre too.", "Densities of states are of both spins, and are converged to about 5%, except beside narrow peaks and in dips. Those at the Fermi level are averaged over about 0.1 eV, so beside a steep edge they take in its tail.", "The rest of the states lies in shells that aren't named, such as most elements' outer s, or in no orbital, as between the atoms. Most metals' empty p shells aren't projected on, so their neighbours' counts and shares take in part of that weight.", "These states are calculated without spin–orbit coupling, which would split Pt 5d."], "caution": "The crystal's structure or ground state is in some doubt; see the notes after the results.", "structure": {"cell": {"a": 3.801, "b": 8.793, "c": 7.803}, "sites": [["Pt", "4c", 0, 0.2215, 0.25], ["Al", "4c", 0, 0.9335, 0.25], ["Al", "8f", 0, 0.3579, 0.5462]], "relaxed_in": "r²SCAN", "starting_structure": "a calculated one from the Open Quantum Materials Database"}, "values": {"filled_shells": {"Pt 5d": {"electrons_per_atom": 9.0, "centre_eV": -4.9, "lower_mark_eV": -6.5, "upper_mark_eV": -2.9}, "Al 3p": {"electrons_per_atom": 2.1, "centre_eV": -4.24, "lower_mark_eV": -8.6, "upper_mark_eV": -0.8}}, "states_at_the_fermi_level_per_eV_per_atom": 0.27, "mean_states_per_eV_per_atom_in_ranges_from_the_fermi_level": {"−1.5 to 0 eV": 0.32, "−0.3 to 0 eV": 0.29, "0 to 0.3 eV": 0.22, "0 to 1.5 eV": 0.28}, "shares_at_the_fermi_level_percent": {"Al 3p": 58, "Pt 5d": 13, "the rest": 29}, "states_at_the_fermi_level_per_eV_per_atom_of_its_element": {"Pt 5d": 0.14, "Al 3p": 0.21}}, "ground_state": {"method": "r²SCAN", "program": "our DFT code", "energy_above_hull_meV_per_atom": 57, "magnetic_order": "none"}, "notes_on_the_results": {"notes": ["Within 1.5 eV of the Fermi level the density of states, per eV and atom and averaged over about 0.1 eV, is highest (0.40) at +1.10 eV. Within 1.5 eV of the Fermi level it is lowest (0.16) at +0.55 eV.", "The remaining notes are on the crystal's structure and ground state.", "Another structure of this formula, one built by analogy with a form of NiAl₃, in space group Pnma, lies 22 meV per atom below the crystal."]}, "run_times": {"this_property": ["Our DFT code, r²SCAN single point with density of states (8 atoms, 500 k-points, 3,249-point k-mesh for the density of states): 19 s on 16 vCPUs (Intel Xeon)."]}}